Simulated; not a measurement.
{"material": "amorphous Zr₆₀Al₂₈Hf₁₂ oxide", "family": "optical oxide films and glasses", "design": {"base": "Zr", "second": "Hf", "second_percent": 12, "third": "Al", "third_percent": 28, "fourth": null, "fourth_percent": 0}, "nominal_atomic_percent": {"Al": 9.79, "Hf": 4.2, "O": 65.03, "Zr": 20.98}, "method": "One cell of this glass, which learned potentials quenched from the melt and DFT then relaxed. One cell's values scatter about the glass's. Springs kept the hot anions from pairing. So fast a quench leaves more disorder than a real glass has, and the composition may really crystallise or unmix. VASP then calculated the cells in r²SCAN+rVV10 at one k-point, without spin. A cell counts as relaxed if no force is over 0.15 eV/Å. A learned potential proposes how the ions follow a strain or a field, and directions in which it slides are pinned. That can leave one cell's modulus a fifth too high. The moduli are Voigt's averages, an upper bound. Neighbours are counted within 1.32 times the cation's usual distance to its three nearest anions, and their means are over the cations. The mean bond length averages each kind of bond's median. The formation energy is from the elements' crystals and molecules, whose runs had their own cutoff and k-meshes, with no correction. The electrons' responses are plain r²SCAN's. The spectrum is of independent electrons on a finer mesh, with the empty bands raised by HSE06's shift. Tauc's line is fitted where α is 30,000 to 200,000 per cm, and no gap is given where it ends well below the cells' lowest transitions. The index is at 633 nm, from ε∞ in a finite field, with that spectrum's dispersion.", "check_against_measurements": {"summary": "Against measurements on dense films and bulk glasses of oxides and oxynitrides, this method's mean error, and its root-mean-square error in a change, were: density 1% low and 5% (45 cases); Young's modulus 18% low and 21% (29 cases); index 1% high and 3% (34 cases); dielectric constant κ 3% low and 37% (76 cases); Tauc gap 13% low and 23% (31 cases, and 1 with no value). Over amorphous materials of all sorts, they were 1% high and 2% for 50 bond lengths, and 1% high and 13% for 53 coordination numbers. No formation energy or thermal conductivity was compared.", "properties": {"density": {"bar": "met", "least_change_taken_as_resolved": "12%"}, "Young's modulus": {"bar": "missed, with an error in a change of 21% (23% among films), against a bar of 11% and 64% for predicting no change", "least_change_taken_as_resolved": "26%"}, "refractive index": {"bar": "missed, with an error in a change of 4.1% among films, against a bar of 3.5% and 19% for predicting no change", "least_change_taken_as_resolved": "7%"}, "dielectric constant κ": {"bar": "missed, with an error in a change of 37% (45% among films), against a bar of 15% and 90% for predicting no change", "least_change_taken_as_resolved": "57%"}, "Tauc gap": {"bar": "missed, with an error in a change of 23%, against a bar of 9% and 39% for predicting no change", "least_change_taken_as_resolved": "26%"}, "mean bond length": {"bar": "missed, with an error in a change of 2.7% among films, against a bar of 2% and 22% for predicting no change", "least_change_taken_as_resolved": "4%"}, "mean coordination number": {"bar": "missed, with an error in a change of 13% (15% among films), against a bar of 10% and 69% for predicting no change", "least_change_taken_as_resolved": "17%"}}}, "known_limit": "In the comparison with measurements, five of nine films with much La or Zr had a calculated κ of 1.6 to 1.8 times the measured one, though two of LaLuO₃ had a third too little. So a rise in κ that comes from adding either may not be real.", "atoms_in_the_cell": {"Al": 10, "Hf": 4, "O": 65, "Zr": 21}, "density_g_per_cm3": 5.418, "youngs_modulus_gpa": 127.78, "mean_coordination": 6.086, "mean_bond_length_angstrom": 2.06, "formation_energy_ev_per_atom": -3.555, "bulk_modulus_gpa": 106.202, "shear_modulus_gpa": 49.166, "failures": [], "structure_from_the_learned_potential": {"cubic_cell_side_angstrom": 10.645, "positions_angstrom": {"Al": [[3.15, 4.272, 5.076], [3.564, 0.682, 0.451], [9.873, 3.319, 1.534], [1.574, 2.282, 3.104], [2.646, 9.175, 9.91], [4.107, 6.076, 0.307], [3.237, 6.955, 8.272], [5.331, 8.579, 10.458], [4.003, 2.976, 1.89], [7.928, 1.729, 6.194]], "Hf": [[8.931, 8.518, 5.73], [6.045, 3.468, 4.584], [9.133, 0.496, 3.274], [1.411, 8.467, 4.767]], "O": [[10.111, 4.512, 7.862], [7.242, 0.989, 10.049], [7.381, 3.374, 6.387], [9.678, 5.07, 5.361], [4.845, 1.848, 0.56], [9.341, 1.473, 5.166], [8.418, 7.401, 4.135], [6.645, 1.452, 4.946], [0.276, 1.124, 2.539], [3.456, 5.695, 6.679], [4.407, 10.188, 9.803], [7.023, 8.778, 6.476], [7.892, 9.835, 4.39], [6.613, 9.013, 9.301], [5.847, 6.653, 0.128], [9.279, 8.776, 9.663], [5.578, 8.911, 1.529], [7.072, 3.764, 0.415], [7.41, 0.62, 7.454], [1.765, 9.217, 2.971], [8.828, 7.161, 7.342], [6.643, 6.069, 6.282], [0.59, 3.723, 2.585], [3.741, 7.734, 10.063], [1.007, 8.582, 0.027], [3.851, 5.45, 9.21], [1.224, 5.891, 0.655], [1.967, 3.749, 6.451], [2.66, 1.678, 1.738], [1.593, 1.598, 4.751], [3.111, 9.748, 1.131], [4.715, 5.076, 4.486], [3.633, 4.544, 1.16], [5.555, 2.747, 2.773], [3.324, 7.855, 4.665], [2.063, 0.381, 10.094], [9.801, 9.38, 2.006], [5.736, 8.337, 4.025], [2.945, 3.509, 3.397], [8.649, 2.282, 2.257], [4.824, 0.074, 6.877], [3.484, 6.908, 1.983], [10.407, 3.154, 10.503], [1.392, 6.169, 8.277], [0.3, 7.453, 6.133], [4.777, 7.612, 7.492], [10.227, 0.522, 10.391], [0.269, 6.732, 2.891], [7.417, 4.618, 3.782], [4.244, 10.587, 4.269], [2.093, 8.518, 8.329], [9.714, 6.363, 9.946], [9.912, 1.448, 7.895], [1.885, 1.255, 7.45], [1.875, 5.529, 4.557], [10.34, 9.745, 4.73], [1.982, 3.442, 9.224], [9.198, 4.965, 1.518], [7.371, 5.566, 8.774], [1.981, 9.941, 5.9], [9.936, 9.633, 7.34], [4.235, 2.925, 5.782], [4.787, 2.453, 8.452], [7.443, 0.071, 2.129], [8.181, 7.221, 1.521]], "Zr": [[0.517, 4.894, 9.717], [0.798, 1.739, 9.195], [5.986, 10.182, 5.27], [2.048, 5.386, 2.492], [9.057, 5.632, 3.495], [7.627, 5.598, 0.15], [3.872, 8.734, 2.817], [8.322, 5.013, 7.02], [7.319, 8.701, 2.633], [3.264, 0.981, 5.821], [0.306, 0.593, 6.196], [0.957, 10.293, 1.334], [8.786, 10.598, 9.089], [4.904, 6.782, 5.534], [0.802, 5.358, 6.367], [10.271, 7.423, 1.06], [5.667, 0.738, 8.673], [6.839, 1.952, 1.209], [0.02, 7.966, 8.435], [6.751, 7.463, 8.019], [3.5, 3.877, 7.971]]}}, "structure_relaxed_by_dft": {"cubic_cell_side_angstrom": 10.648, "positions_angstrom": {"Al": [[3.156, 4.258, 5.081], [3.568, 0.697, 0.438], [9.878, 3.324, 1.544], [1.558, 2.297, 3.116], [2.649, 9.189, 9.915], [4.106, 6.084, 0.312], [3.227, 6.961, 8.29], [5.338, 8.576, 10.469], [4.003, 2.973, 1.903], [7.93, 1.723, 6.183]], "Hf": [[8.928, 8.508, 5.725], [6.046, 3.466, 4.598], [9.132, 0.487, 3.267], [1.374, 8.418, 4.696]], "O": [[10.114, 4.528, 7.889], [7.236, 0.986, 10.046], [7.386, 3.368, 6.377], [9.694, 5.058, 5.379], [4.839, 1.864, 0.578], [9.341, 1.449, 5.165], [8.414, 7.379, 4.136], [6.654, 1.446, 4.931], [0.263, 1.152, 2.539], [3.464, 5.678, 6.677], [4.409, 10.194, 9.801], [7.017, 8.769, 6.471], [7.899, 9.827, 4.385], [6.61, 9.015, 9.299], [5.847, 6.659, 0.132], [9.297, 8.788, 9.68], [5.582, 8.917, 1.533], [7.108, 3.761, 0.42], [7.415, 0.612, 7.439], [1.778, 9.271, 2.962], [8.816, 7.162, 7.348], [6.633, 6.064, 6.295], [0.565, 3.745, 2.626], [3.743, 7.744, 10.066], [1.023, 8.608, 0.051], [3.831, 5.456, 9.228], [1.214, 5.904, 0.684], [1.975, 3.737, 6.458], [2.64, 1.681, 1.737], [1.581, 1.598, 4.752], [3.122, 9.769, 1.125], [4.709, 5.073, 4.479], [3.636, 4.554, 1.179], [5.56, 2.752, 2.783], [3.304, 7.842, 4.645], [2.074, 0.396, 10.082], [9.801, 9.412, 2.015], [5.74, 8.329, 4.038], [2.941, 3.505, 3.401], [8.651, 2.284, 2.259], [4.824, 0.071, 6.865], [3.481, 6.928, 1.979], [10.437, 3.161, 10.528], [1.403, 6.171, 8.286], [0.291, 7.444, 6.136], [4.758, 7.612, 7.483], [10.234, 0.532, 10.38], [0.297, 6.81, 2.941], [7.438, 4.619, 3.8], [4.248, 10.566, 4.25], [2.081, 8.519, 8.341], [9.731, 6.379, 9.951], [9.917, 1.443, 7.884], [1.883, 1.22, 7.442], [1.877, 5.522, 4.566], [10.332, 9.724, 4.716], [1.979, 3.444, 9.208], [9.222, 4.984, 1.524], [7.378, 5.582, 8.785], [1.969, 9.912, 5.857], [9.915, 9.625, 7.334], [4.245, 2.911, 5.779], [4.801, 2.451, 8.463], [7.43, 0.07, 2.137], [8.196, 7.24, 1.495]], "Zr": [[0.528, 4.901, 9.735], [0.796, 1.747, 9.179], [6.0, 10.177, 5.266], [2.073, 5.41, 2.506], [9.089, 5.613, 3.511], [7.64, 5.605, 0.151], [3.882, 8.772, 2.827], [8.32, 5.014, 7.025], [7.327, 8.691, 2.634], [3.243, 0.932, 5.814], [0.301, 0.565, 6.183], [0.975, 10.344, 1.33], [8.788, 10.605, 9.086], [4.893, 6.787, 5.524], [0.811, 5.35, 6.381], [10.284, 7.462, 1.066], [5.67, 0.724, 8.662], [6.846, 1.944, 1.218], [0.007, 7.961, 8.435], [6.74, 7.462, 8.018], [3.517, 3.875, 7.97]]}}, "run_times": ["melt and quench on the learned potential PET-MAD-S 1.6 (with VASP's single points, to correct its pressure), 6 runs (100 to 103 atoms): 2,697 to 6,502 s each on 4 vCPUs (AMD EPYC, Intel Xeon).", "r²SCAN+rVV10 relaxation in VASP, 6 runs (100 to 103 atoms): 273 to 1,243 s each on 16 vCPUs (AMD EPYC, Intel Xeon).", "r²SCAN response to a field in VASP, 4 runs (100 to 103 atoms): 989 to 1,788 s each on 16 vCPUs (AMD EPYC, Intel Xeon).", "r²SCAN+rVV10 force constants in VASP, 4 runs (100 to 103 atoms): 496 to 670 s each on 16 vCPUs (AMD EPYC).", "r²SCAN+rVV10 elastic constants in VASP, 6 runs (100 to 103 atoms): 815 to 1,035 s each on 16 vCPUs (AMD EPYC, Intel Xeon).", "HSE06 levels in VASP, 4 runs (100 to 103 atoms): 262 to 296 s each on 16 vCPUs (AMD EPYC).", "r²SCAN optical spectrum in VASP, 4 runs (100 to 103 atoms): 618 to 852 s each on 16 vCPUs (AMD EPYC, Intel Xeon)."]}